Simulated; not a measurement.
{"formula": "Y2RuB6", "space_group": "Pbam", "property": "relaxed structure and formation energy", "method": {"name": "r²SCAN", "program": "dft", "known_error": "On alloys and other crystals with few anions or none in our tests, it missed measured formation enthalpies by 0.05 eV per atom and volumes by 1.5% on average. Its competing phases and elements may have used one too. Put on one zero, their energies agreed within 0.13 meV per atom in nine of ten, but about one magnetic run in fifty ended in another state."}, "notes": ["A learned potential took the relaxation's first steps, and DFT finished it. No distortion of lower symmetry was looked for, except any that an order of spins or orbitals brings, so the crystal may be unstable against one.", "The hull is built from a list of measured and predicted phases of these elements, in the same method. Most of those were relaxed by a learned potential and then loosely by DFT, which in a few left the potential's cell as it was.", "In our tests the cohesive energies of 22 transition metals missed by 0.4 eV per atom on average, and a compound carries its elements' errors in proportion.", "The states at the Fermi level are averaged over about 0.1 eV.", "A label such as Y1 counts that element's sites, in the structure's order.", "The formation energy is relative to hcp Y (ferromagnetic in r²SCAN, unlike the real metal; the moments lower it by about 40 meV per atom), hcp Ru and α-rhombohedral B.", "Our list of phases has no other structure of this formula, so none was compared."], "values": {"formation_energy_eV_per_atom": -0.732, "energy_above_hull_meV_per_atom": 0, "cohesive_energy_eV_per_atom": 6.47, "band_gap_eV": 0.0, "states_at_fermi_level_per_eV_per_atom": 0.09, "unenhanced_sommerfeld_coefficient_mJ_per_K2_per_mol_of_atoms": 0.2, "density_g_per_cm3": 5.92, "volume_Å3_per_atom": 10.71, "magnetic_order": "none", "dimensions_of_bonding": 3, "is_polar": false, "nearest_neighbours_Å": {"B–B": 1.72, "Ru–B": 2.34, "Y–B": 2.6}, "neighbours": {"Y1": "12 B at 2.60 to 2.63 Å, 2 Ru at 2.85 and 2.86 Å and 6 Y at 3.10 to 3.66 Å", "Y2": "14 B at 2.72 to 2.80 Å, 3 Ru (2 at 3.07 and 1 at 3.19 Å) and 5 Y at 3.46 to 3.66 Å", "Ru": "10 B at 2.34 to 2.40 Å and 5 Y at 2.85 to 3.19 Å", "B1, B2, B5 and B6": "3 B at 1.72 to 1.88 Å, 2 Ru at 2.34 to 2.38 Å and 4 Y at 2.61 to 2.80 Å", "B3": "2 B at 1.79 and 1.82 Å (129° apart) and 6 Y (4 at 2.63 and 2 at 2.73 Å)", "B4": "3 B (1 at 1.72 and 2 at 1.79 Å), 2 Ru at 2.40 Å and 4 Y (2 at 2.60 and 2 at 2.78 Å)"}, "shortest_distances_of_other_pairs_Å": {"Ru–Ru": 3.66}, "lowest_mixture_of_other_formulas": [{"formula": "Y3RuB7", "space_group": "Cmcm", "share_of_atoms": 0.489, "formation_energy_eV_per_atom": -0.694, "structure_is_by_analogy": true}, {"formula": "YRuB4", "space_group": "Pbam", "share_of_atoms": 0.4, "formation_energy_eV_per_atom": -0.687, "structure_is_from": "the Materials Project"}, {"formula": "YB4", "space_group": "P4/mbm", "share_of_atoms": 0.111, "formation_energy_eV_per_atom": -0.66, "structure_is_from": "the Materials Project"}], "energy_above_that_mixture_meV_per_atom": -45}, "structure": {"cell": {"a": 9.147, "b": 11.514, "c": 3.66}, "sites": [["Y", "4g", 0.056, 0.1271, 0], ["Y", "4g", 0.177, 0.414, 0], ["Ru", "4g", 0.1379, 0.6788, 0], ["B", "4h", 0.0157, 0.2871, 0.5], ["B", "4h", 0.0539, 0.5676, 0.5], ["B", "4h", 0.112, 0.969, 0.5], ["B", "4h", 0.1324, 0.8142, 0.5], ["B", "4h", 0.2096, 0.2331, 0.5], ["B", "4h", 0.2471, 0.5802, 0.5]], "relaxed_in": "r²SCAN", "before_relaxation": {"source": "a calculated one from the Materials Project", "space_group": "Pbam", "cell": {"a": 9.147, "b": 11.514, "c": 3.663}, "sites": [["Y", "4g", 0.0562, 0.1272, 0], ["Y", "4g", 0.1774, 0.4141, 0], ["Ru", "4g", 0.1377, 0.6788, 0], ["B", "4h", 0.016, 0.2872, 0.5], ["B", "4h", 0.054, 0.5674, 0.5], ["B", "4h", 0.1112, 0.9693, 0.5], ["B", "4h", 0.132, 0.8143, 0.5], ["B", "4h", 0.2098, 0.2333, 0.5], ["B", "4h", 0.2472, 0.5803, 0.5]]}}, "notes_on_the_results": {"notes": ["The relaxed crystal is itself among the listed phases, one from the Materials Project, and the Materials Project or the COD lists a sample in its space group.", "No lower state came from starting with parallel spins."]}, "run_times": {"relaxation_and_ground_state": ["The learned potential PET-MAD, first guess at the structure, which DFT may not use (36 atoms): 14 s on 4 vCPUs (AMD EPYC).", "r²SCAN single point, 5 runs (36 atoms): from 7 s (84 k-points, light settings) to 17 s (84 k-points, spin-polarised, light settings) on 16 vCPUs (AMD EPYC), summing to 68 s.", "r²SCAN relaxation (36 atoms, 108 k-points, 6 steps): 16 s on 16 vCPUs (AMD EPYC).", "r²SCAN single point with band energies (36 atoms, 144 k-points, bands at 132 k-points): 28 s on 16 vCPUs (AMD EPYC).", "Together these used 31 vCPU-minutes."]}}